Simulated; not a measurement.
{"formula": "Ba6Nd2Ti4O17", "space_group": "P6_3/mmc", "property": "band gap", "method": {"name": "HSE06, without phonons or spin–orbit coupling", "program": "our DFT code"}, "notes": ["Real 4f levels can lie within the gap, and absorb light below it.", "The remaining notes are on the crystal's structure and ground state.", "Nd is calculated as trivalent, with its 4f electrons held in the core, so their moment and levels are left out. Its PAW file is pslibrary's, regenerated with an added f projector that was set by agreement with VASP."], "values": {"band_gap_eV": 4.38, "gap_type": "direct", "valence_top_at": "Γ", "conduction_bottom_at": "Γ", "least_direct_gap_eV": 4.38}, "structure": {"cell": {"a": 6.003, "c": 30.245}, "sites": [["Ba", "2a", 0, 0, 0], ["Ba", "2b", 0, 0, 0.25], ["Ba", "4f", "1/3", "2/3", 0.0888], ["Ba", "4f", "1/3", "2/3", 0.6869], ["Nd", "4e", 0, 0, 0.1262], ["Ti", "4f", "1/3", "2/3", 0.2044], ["Ti", "4f", "1/3", "2/3", 0.5518], ["O", "4f", "1/3", "2/3", 0.0067], ["O", "6h", 0.4817, 0.9634, 0.25], ["O", "12k", 0.1701, 0.3402, 0.5742], ["O", "12k", 0.1783, 0.3566, 0.1712]], "relaxed_in": "r²SCAN", "starting_structure": "a measured one from the Crystallography Open Database"}, "ground_state": {"method": "r²SCAN", "program": "our DFT code", "energy_above_hull_meV_per_atom": 19, "band_gap_eV": 3.26, "magnetic_order_without_4f_moments": "none"}, "notes_on_the_results": {"on_the_method": {"known_error": "In our tests on 35 oxides of early transition metals to which it gave over 4 eV, HSE06's gap was always wider than the measured one, mostly an edge of absorption, by 1.0 eV on average."}}, "run_times": {"this_property": ["Our DFT code, HSE06 single point with band energies (58 atoms, 9 k-points, bands at 4 k-points): 5.4 min on 32 vCPUs (AMD EPYC)."]}}